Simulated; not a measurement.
{"material": "amorphous Si₂N₂O", "defect": "Sb in place of Si", "method": "These results are calculated by density functional theory, in the hybrid HSE06 unless a key names another functional. The film is modelled by 6 periodic cells, with no surface, which were chosen from 32 for a low energy, a wide gap and few dangling bonds. First the learned potential PET-MAD-S 1.6 quenched 1 from the melt at about 60 K/ps, with springs to keep hot anions from pairing; learned NEP potentials quenched 5 from the melt at about 4 K/ps and a chosen density, with springs against gas molecules, and the learned PET-MAD-S 1.6 annealed those. r²SCAN then aged each by keeping whichever of over 100 local disturbances lowered it, and r²SCAN+rVV10 relaxed it to zero stress. Plain r²SCAN then relaxed its atoms once more. Each site is a random Si atom of a cell. The film only relaxes about the defect, and isn't melted or annealed with it, so an impurity that was there during growth may be bonded otherwise. Our plane-wave PAW DFT code relaxed each charge at fixed volume and spin, first in r²SCAN (500 eV) from distorted starts and from the neighbouring charges' structures, and then in HSE06 (450 eV) from the best of those, at the k-point (¼, ¼, ¼), with Γ too for the band edges. Spin–orbit coupling and zero-point motion are left out. Charged cells have Kumagai and Oba's correction, and vertical levels that of Gake et al., both in our own code, with the film's dielectric constants from perturbation theory in r²SCAN, at Γ in one to three of its cells.", "known_error": "In our tests, mostly on vacancies, H and main-group guests in oxides and nitrides, a site's thermodynamic level in HSE06 moved by 0.05 eV in VASP at the same structures (root mean square), by 0.2 in a cell four times as large, and by 0.2 with 60% more starts, which moved a mean of six sites by 0.1. Most hardly moved, and a few by 1 eV or more. Those starts moved HSE06's vertical levels by 0.4 eV, and formation energies in both HSE06 and r²SCAN by 0.2, apart from two sites in Si₃N₄. Where we compared them, HSE06's gaps of such cells lay from about 1.5 eV under measured ones (SiO₂ and AlN) to about 1 over (Nb₂O₅), so whether a level near an edge is in a real film's gap isn't settled.", "check_against_measurements": "We found no measured level of an identified defect in an amorphous nitride. In HSE06, eleven vertical levels in amorphous oxides were 0.9 eV from measured absorption, photoemission and detrapping energies (root mean square), which misses our bar of 0.6, though an absorption also has the attraction that these leave out. The error in a change was 1.2 eV, against 2.1 for predicting none. HSE06's thermodynamic levels in two silicate glasses failed against redox potentials in melts: under 80% of pairs were in order, and changes were worse than predicting none. A melt compensates each charge and these cells don't, and the errors follow the defect's charge, by about 1 eV for each unit.", "definitions": "A level is the Fermi level at which two relaxed charges are equal in energy, whatever barrier lies between them. A vertical level keeps the atoms of its first charge, and has no attraction between electron and hole. Each method's edges are its own highest filled and lowest empty levels of the same cell with nothing added. They can be tail states, and they and the film's own traps can lie on the miscoordinated atoms that a fast quench leaves. U is the level at which a charge gains an electron less that at which it loses one. It is given only at sites where every carrier is on or beside the defect, and the spin on the Sb changes in both steps with no bond between anions made or broken, so its mean needn't be the difference of the mean levels. A carrier counts as spread if under about half of it lies in a sphere of 15 atoms' volume. So small a cell can't hold a shallow, hydrogen-like state. A state with no unpaired electron is spin-restricted. Each method has its own state of each charge, which is the lowest that it found, except that one with a spread carrier has to be 0.7 eV lower to count, and one with a carrier trapped elsewhere 0.5 eV. Charges that weren't tried can be lower, as the film itself can trap further carriers. A bond is any contact within 0.45 Å of the covalent radii's sum that no third atom bridges at over 80°. Formation energies have the Fermi level at the method's own valence edge, and exchange atoms with rhombohedral Sb and Si. They leave out what the glass itself gained, where undoing the defect shows a gain. If the Sb held all the change, its formal valence would be the charge plus 4.", "charges_tried": ["+1", "0", "−1"], "sites": 6, "levels": [{"charges": "+1/0", "above_valence_edge_in_hse06_ev": {"mean": 1.37, "standard_deviation": 0.56, "sites": 6}, "below_conduction_edge_in_hse06_ev": {"mean": 3.31, "standard_deviation": 0.62, "sites": 6}, "above_valence_edge_by_site_in_hse06_ev": [1.63, 1.69, 1.34, 1.38, 0.3, 1.89], "above_valence_edge_in_r2scan_ev": {"mean": 0.63, "standard_deviation": 0.57, "sites": 6}, "notes_on_hse06": ["At 1 of the 6 sites the spin changes on the atoms beside the Sb, and hardly on the Sb itself."]}, {"charges": "0/−1", "above_valence_edge_in_hse06_ev": {"mean": 1.71, "standard_deviation": 0.44, "sites": 6}, "below_conduction_edge_in_hse06_ev": {"mean": 2.98, "standard_deviation": 0.42, "sites": 6}, "above_valence_edge_by_site_in_hse06_ev": [2.3, 1.54, 1.71, 1.8, 0.97, 1.92], "above_valence_edge_in_r2scan_ev": {"mean": 1.1, "standard_deviation": 0.44, "sites": 6}, "notes_on_hse06": ["At 1 of the 6 sites the spin changes on the atoms beside the Sb, and hardly on the Sb itself."]}, {"charges": "+1/−1", "above_valence_edge_in_hse06_ev": {"mean": 1.54, "standard_deviation": 0.48, "sites": 6}, "below_conduction_edge_in_hse06_ev": {"mean": 3.14, "standard_deviation": 0.5, "sites": 6}, "above_valence_edge_by_site_in_hse06_ev": [1.96, 1.62, 1.52, 1.59, 0.63, 1.91], "above_valence_edge_in_r2scan_ev": {"mean": 0.87, "standard_deviation": 0.49, "sites": 6}}], "vertical_levels": [{"from_charge": "+1", "to_charge": "0", "above_valence_edge_in_hse06_ev": {"mean": 3.33, "standard_deviation": 0.59, "sites": 5}, "below_conduction_edge_in_hse06_ev": {"mean": 1.37, "standard_deviation": 0.69, "sites": 5}, "above_valence_edge_by_site_in_hse06_ev": [3.01, 4.34, 2.93, 2.98, 3.37, null], "notes_on_hse06": ["At 1 of the 6 sites there is no value, as a carrier lay away from the defect, the orbital nearest the gap wasn't the defect's, the changed state wasn't found on it, or a calculation failed. The mean leaves such sites out."]}, {"from_charge": "0", "to_charge": "+1", "above_valence_edge_in_hse06_ev": {"mean": 0.17, "standard_deviation": 0.2, "sites": 4}, "below_conduction_edge_in_hse06_ev": {"mean": 4.52, "standard_deviation": 0.24, "sites": 4}, "above_valence_edge_by_site_in_hse06_ev": [0.47, null, 0.03, 0.04, null, 0.15], "notes_on_hse06": ["At 2 of the 6 sites there is no value, as a carrier lay away from the defect, the orbital nearest the gap wasn't the defect's, the changed state wasn't found on it, or a calculation failed. The mean leaves such sites out."]}, {"from_charge": "0", "to_charge": "−1", "above_valence_edge_in_hse06_ev": {"mean": 2.86, "standard_deviation": 0.49, "sites": 6}, "below_conduction_edge_in_hse06_ev": {"mean": 1.82, "standard_deviation": 0.5, "sites": 6}, "above_valence_edge_by_site_in_hse06_ev": [3.35, 2.74, 2.97, 3.16, 1.97, 3.0]}, {"from_charge": "−1", "to_charge": "0", "above_valence_edge_in_hse06_ev": {"mean": 0.71, "standard_deviation": 0.46, "sites": 5}, "below_conduction_edge_in_hse06_ev": {"mean": 3.96, "standard_deviation": 0.33, "sites": 5}, "above_valence_edge_by_site_in_hse06_ev": [1.35, 0.64, 0.36, null, 0.21, 0.98], "notes_on_hse06": ["At 1 of the 6 sites there is no value, as a carrier lay away from the defect, the orbital nearest the gap wasn't the defect's, the changed state wasn't found on it, or a calculation failed. The mean leaves such sites out."]}], "u_by_charge_in_hse06_ev": {"0": {"mean": 0.43, "standard_deviation": 0.26, "sites": 5}}, "states_in_hse06": [{"charge": "+1", "sites_where_it_is_the_lowest_of_the_charges_tried_somewhere_in_the_gap": 6, "sites_by_unpaired_electrons": {"0": 6}, "sites_with_a_new_bond_between_anions": {"N–N": 1}, "bonds_of_the_added_Sb": {"N": {"mean_number": 2.8, "mean_length_angstrom": 2.0}, "O": {"mean_number": 1.5, "mean_length_angstrom": 1.94}}, "formation_energy_in_r2scan_ev": {"mean": 4.72, "standard_deviation": 0.83, "sites": 6}}, {"charge": "0", "sites_by_where_its_carriers_lie": {"on or beside the defect": 6}, "sites_where_it_is_the_lowest_of_the_charges_tried_somewhere_in_the_gap": 5, "sites_by_unpaired_electrons": {"1": 6}, "sites_by_element_with_most_spin": {"Sb": 5, "N": 1}, "spin_on_the_added_Sb_where_the_state_has_unpaired_electrons": {"mean": 0.3, "standard_deviation": 0.15, "sites": 6}, "bonds_of_the_added_Sb": {"N": {"mean_number": 2.7, "mean_length_angstrom": 2.06}, "O": {"mean_number": 1.3, "mean_length_angstrom": 2.02}}, "formation_energy_in_r2scan_ev": {"mean": 5.35, "standard_deviation": 0.52, "sites": 6}}, {"charge": "−1", "sites_by_where_its_carriers_lie": {"on or beside the defect": 6}, "sites_where_it_is_the_lowest_of_the_charges_tried_somewhere_in_the_gap": 6, "sites_by_unpaired_electrons": {"0": 6}, "bonds_of_the_added_Sb": {"N": {"mean_number": 2.5, "mean_length_angstrom": 2.11}, "O": {"mean_number": 1.0, "mean_length_angstrom": 2.01}}, "formation_energy_in_r2scan_ev": {"mean": 6.45, "standard_deviation": 0.57, "sites": 6}}], "film": {"cells": 6, "atoms_in_a_cell": {"N": 44, "O": 22, "Si": 44}, "atoms_of_all_its_cells_by_number_of_bonds_in_r2scan": {"N": {"2": 3, "3": 257, "4": 4}, "O": {"2": 128, "3": 4}, "Si": {"4": 259, "5": 5}}, "density_in_r2scan_rvv10_g_per_cm3": 2.84, "static_dielectric_constant_in_r2scan": 6.31, "electronic_dielectric_constant_in_r2scan": 3.33, "gap_in_hse06_ev": 4.68, "gap_in_r2scan_ev": 3.73, "cells_found_to_trap_one_hole_stably_with_nothing_added_in_hse06": "6 of 6", "level_of_that_hole_above_valence_edge_in_hse06_ev": {"mean": 0.44, "standard_deviation": 0.3, "sites": 6}, "cells_found_to_trap_one_electron_stably_with_nothing_added_in_hse06": "6 of 6", "level_of_that_electron_above_valence_edge_in_hse06_ev": {"mean": 3.75, "standard_deviation": 0.5, "sites": 6}}, "run_times": ["a batch of r²SCAN relaxations in our DFT code, 78 runs (110 atoms): 11 to 597 s each on 16 vCPUs (AMD EPYC).", "a batch of r²SCAN single points in our DFT code, 6 runs (110 atoms): 8 to 13 s each on 16 vCPUs (AMD EPYC).", "a batch of HSE06 relaxations in our DFT code, 31 runs (110 atoms): 48 to 652 s each on 16 vCPUs (AMD EPYC).", "a batch of HSE06 single points in our DFT code, 12 runs (110 atoms): 23 to 572 s each on 16 vCPUs (AMD EPYC)."]}